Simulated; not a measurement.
{"formula": "Mg3Ag4In", "space_group": "P4/mmm", "property": "orbital make-up of the electronic states", "method": {"name": "r²SCAN, with Löwdin's projections of the states", "program": "our DFT code", "known_error": "In our tests on 61 crystals, our DFT code and VASP agreed within 0.05 eV on a centre and 1 point on a share nine times in ten, but another choice of orbitals often changes a share by 10 to 60% of itself, and typically moves a centre by 0.1 eV, or by 0.3 for an early metal's d and 0.7 for a metal's p."}, "notes": ["Our DFT code projects the states on free atoms' orbitals, made orthogonal by Löwdin's method, and our own script averages over energy, so counts and shares are approximate.", "A shell's centre is the mean energy of the middle 80% of its filled states, over all its element's atoms, and its marks are the means around their 10% and 90% points. Its count includes its share of the bonds, so a formally empty shell has one too.", "Energies are from the Fermi level, and states are counted down to −12 eV, or −17 for In 5s and In 5p. A shell may have gaps between its marks, so its centre is a mean and needn't be a level. Weight in a distant band can pull a mark far out, and the centre too.", "Densities of states are of both spins, and are converged to about 5%, except beside narrow peaks and in dips. Those at the Fermi level are averaged over about 0.1 eV, so beside a steep edge they take in its tail.", "These states are calculated without spin–orbit coupling, which would split In 5p."], "caution": "Some of these results are doubtful; see the notes after them.", "values": {"filled_shells": {"Ag 4d": {"electrons_per_atom": 9.9, "centre_eV": -5.47, "lower_mark_eV": -6.2, "upper_mark_eV": -4.7}, "In 5s": {"electrons_per_atom": 1.5, "centre_eV": -6.06, "lower_mark_eV": -8.4, "upper_mark_eV": -1.5}, "In 5p": {"electrons_per_atom": 3.2, "centre_eV": -3.05, "lower_mark_eV": -6.4, "upper_mark_eV": -0.6}}, "states_at_the_fermi_level_per_eV_per_atom": 0.23, "mean_states_per_eV_per_atom_in_ranges_from_the_fermi_level": {"−1.5 to 0 eV": 0.29, "−0.3 to 0 eV": 0.25, "0 to 0.3 eV": 0.23, "0 to 1.5 eV": 0.23}, "shares_at_the_fermi_level_percent": {"In 5p": 26, "Ag 4d": 6, "In 5s": 3, "the rest": 65}, "states_at_the_fermi_level_per_eV_per_atom_of_its_element": {"Ag 4d": 0.028, "In 5s": 0.061, "In 5p": 0.49}}, "structure": {"cell": {"a": 4.694, "c": 6.669}, "sites": [["Mg", "1a", 0, 0, 0], ["Mg", "1b", 0, 0, 0.5], ["Mg", "1c", 0.5, 0.5, 0], ["Ag", "4i", 0, 0.5, 0.2427], ["In", "1d", 0.5, 0.5, 0.5]], "relaxed_in": "r²SCAN", "starting_structure": "a calculated one from the Alexandria database"}, "ground_state": {"method": "r²SCAN", "program": "our DFT code", "energy_above_hull_meV_per_atom": 1, "magnetic_order": "none"}, "notes_on_the_results": {"notes": ["Within 1.5 eV of the Fermi level the density of states, per eV and atom and averaged over about 0.1 eV, is highest (0.34) at −1.30 eV. Within 1.5 eV of the Fermi level it is lowest (0.21) at +0.90 eV.", "The rest of the states lies in shells that aren't named, such as most elements' outer s, or in no orbital, as between the atoms. At the Fermi level it is so large that the named shells are a poor description. Most metals' empty p shells aren't projected on, so their neighbours' counts and shares take in part of that weight."]}, "run_times": {"this_property": ["Our DFT code, r²SCAN single point with density of states (8 atoms, 384 k-points, 1,960-point k-mesh for the density of states): 15 s on 16 vCPUs (AMD EPYC)."]}}